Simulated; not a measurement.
{"formula": "Bi2GeO5", "space_group": "Cm", "property": "refractive index and optical absorption", "method": {"name": "r²SCAN with spin–orbit coupling, by independent particles, with the shift that would give HSE06's gap without the coupling, and without excitons, local fields or phonons", "program": "dft", "known_error": "In our tests it missed 15 measured gaps of compounds of Tl, Pb or Bi by 0.4 eV on average, mostly too low, and eight refractive indices were 4% too high."}, "notes": ["Each transition is smeared by 0.1 eV, which limits how well an onset is placed.", "The remaining notes are on the crystal's structure and ground state.", "With spin–orbit coupling a gap in r²SCAN is usually too narrow, so it needn't be nearer the real one than the gap without."], "structure": {"cell": {"a": 7.539, "b": 8.147, "c": 5.646, "beta": 131.39}, "sites": [["Bi", "4b", 0, 0.229, 0], ["Ge", "2a", 0.0919, 0, 0.614], ["O", "2a", 0.4076, 0, 0.8607], ["O", "2a", 0.9104, 0, 0.7181], ["O", "2a", 0.9328, 0, 0.2095], ["O", "4b", 0.1249, 0.233, 0.7007]], "relaxed_in": "r²SCAN", "starting_structure": "a calculated one from the Alexandria database"}, "values": {"refractive_index_at_long_wavelengths": 2.15, "electronic_permittivity": 4.6, "refractive_index_at_589_nm": 2.24, "refractive_index_at_589_nm_by_polarisation": {"at 55° from c": 2.09, "at 14° from a": 2.29, "along b": 2.34}, "birefringence_at_long_wavelengths": 0.221, "birefringence_at_589_nm": 0.254, "abbe_number": 15, "onset_of_direct_absorption_at_1_per_μm_eV": 3.1, "onset_above_band_gap_eV": 0.4, "onset_of_direct_absorption_at_10_per_μm_eV": 3.88, "direct_absorption_at_589_nm_per_μm": 0, "efficiency_of_an_ideal_solar_cell_0.5_μm_thick_by_direct_absorption_percent": 2.9}, "ground_state": {"method": "r²SCAN", "program": "dft", "energy_above_hull_meV_per_atom": 117, "magnetic_order": "none"}, "notes_on_the_results": {"notes": ["Every transition is moved up by 0.77 eV, which without the coupling would make the least direct gap 3.53 eV, as in HSE06. The coupling narrows r²SCAN's least direct gap by 0.46 eV, to 2.31 eV, which the shift makes 3.08 eV. It narrows r²SCAN's band gap by 0.36 eV, and the same change turns the 3.06 eV in HSE06 into 2.70 eV.", "Some polarisation reaches 1 per μm at 3.08 eV, and at 3.27 eV all of them do, a spread of 0.20 eV. The first polarisation lies at 21° from c and the last at 25° from a, 86° apart.", "Up to 10 eV, the mean ε₂, smoothed by 0.1 eV, has peaks of 4.9 at 6.6 eV and 5.2 at 7.7 eV.", "Sunlight (AM1.5G) offers 4.0 mA/cm² above the band gap of 2.70 eV, of which a film 500 nm thick on a mirror, with no reflection at its front, absorbs 1.3 by direct transitions. With only the radiative loss of a perfect absorber with that gap, a film's efficiency would be 2.9%. With so indirect a gap a real film also absorbs with a phonon's help, as silicon does, and could be far more efficient.", "Without the coupling, by the same functional and shift, absorption would reach 1 per μm at 3.53 eV, which is 0.47 eV above its band gap of 3.06 eV; the spread between polarisations would be 0.21 eV; the index at 589 nm would be 2.18; the Abbe number would be 19.8; a film's efficiency would be 0.9%.", "The remaining notes are on the crystal's structure and ground state.", "Another structure of this formula, one from the Materials Project in space group Cmc2_1, lies 109 meV per atom below the crystal.", "Without spin–orbit coupling, a wide gap in r²SCAN of an oxide of Bi is typically within about 10% of the measured edge of absorption."]}, "run_times": {"this_property": ["r²SCAN single point (8 atoms, 4×4×4 k-mesh): 9 s on 4 vCPUs (AMD EPYC).", "HSE06 single point with band energies (8 atoms, 4×4×4 k-mesh, bands at 1 k-point): 13 s on 16 vCPUs (AMD EPYC).", "r²SCAN+SOC single point with band energies (8 atoms, 4×4×4 k-mesh, with a search for the band edges over many further k-points): 12 s on 16 vCPUs (AMD EPYC).", "r²SCAN+SOC single point with independent-particle optics (8 atoms, 6×6×6 k-mesh, 18×18×18 k-mesh for the optics, 130 bands): 9.6 min on 16 vCPUs (AMD EPYC).", "r²SCAN single point with independent-particle optics (8 atoms, 6×6×6 k-mesh, 18×18×18 k-mesh for the optics, 65 bands): 1.7 min on 16 vCPUs (AMD EPYC).", "r²SCAN single point with independent-particle optics (8 atoms, 5×5×5 k-mesh, 65 bands, k·p interpolation between the k-points): 50 s on 4 vCPUs (AMD EPYC).", "Together these used 3.2 vCPU-hours."]}}